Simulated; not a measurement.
{"formula": "Ba2Sr6MnTi7O24", "space_group": "Cmm2", "property": "magnetic ground state among collinear orders", "method": {"name": "r²SCAN+U (U = 1.7 eV on Mn and 1.4 eV on Ti)", "program": "dft", "known_error": "On oxides and halides with a U in our tests, it told rightly whether a magnet has a net moment or is an antiferromagnet in 158 of 184, missed measured ordered moments by 0.3 μB on average, and gave an order to 10 of 11 that really have none. Its competing phases and elements may have used any of our builds. Put on one zero, their energies agreed within 0.13 meV per atom in nine of ten, but about one magnetic run in fifty ended in another state."}, "notes": ["The moments are spins alone, and a site's is that within a sphere whose radius is about 0.4 of its atom's shortest bond.", "In our tests on oxides, the gap in r²SCAN with a U missed measured ones by 0.5 eV on average, and was about as often too wide as too narrow."], "caution": "Some of these results are doubtful; see the notes after them.", "values": {"magnetic_order": "antiferromagnetic", "kind_of_order_is_decided_in_this_method": true, "net_moment_μB_per_formula_unit": 0.0, "site_moments_μB": {"Mn": [2.6, -2.6]}, "list_of_orders": [{"order": "the ground state's order (spins opposed in all of the Mn–Mn pairs at 7.84 Å)", "energy_meV_per_magnetic_atom": -4.0}, {"order": "spins opposed in 2/3 of the Mn–Mn pairs at 7.84 Å", "energy_meV_per_magnetic_atom": -3.2}, {"order": "spins opposed in 1/3 of the Mn–Mn pairs at 7.84 Å", "energy_meV_per_magnetic_atom": -1.8}, {"order": "parallel spins", "energy_meV_per_magnetic_atom": 0}]}, "structure": {"cell": {"a": 11.084, "b": 11.087, "c": 7.844}, "sites": [["Ba", "4d", 0.2485, 0, -0.0021], ["Sr", "4d", 0.2488, 0, 0.4942], ["Sr", "4e", 0, 0.2475, -0.0024], ["Sr", "4e", 0, 0.249, 0.4945], ["Mn", "2a", 0, 0, 0.2481], ["Ti", "2a", 0, 0, 0.74], ["Ti", "2b", 0, 0.5, 0.2467], ["Ti", "2b", 0, 0.5, 0.7422], ["Ti", "4c", 0.25, 0.25, 0.2477], ["Ti", "4c", 0.25, 0.25, 0.7426], ["O", "2a", 0, 0, 0.0044], ["O", "2a", 0, 0, 0.4949], ["O", "2b", 0, 0.5, 0.4988], ["O", "2b", 0, 0.5, 1.0003], ["O", "4c", 0.25, 0.25, 0.4982], ["O", "4c", 0.25, 0.25, 1], ["O", "8f", 0.1218, 0.1241, 0.2532], ["O", "8f", 0.1237, 0.1257, 0.7441], ["O", "8f", 0.1244, 0.3738, 0.2534], ["O", "8f", 0.1242, 0.3738, 0.7448]], "relaxed_in": "r²SCAN+U (U = 1.7 eV on Mn and 1.4 eV on Ti)", "starting_structure": "a calculated one from the Materials Project"}, "ground_state": {"method": "r²SCAN+U", "program": "dft", "energy_above_hull_meV_per_atom": 14}, "notes_on_the_results": {"notes": ["By their coarse meshes of k-points, the list's energies can be several meV off.", "Spins are opposed in all of the Mn–Mn pairs at 7.84 Å and in none at 11.09 Å. With its spins parallel, the net moment is 3.00 μB per formula unit, which counts the spin outside the spheres too.", "This is the lowest state found from seven collinear starts. The list's distances and energies, per Mn, are from rougher runs with fewer k-points, on the structure relaxed from parallel spins. With the full k-points, and relaxed only where that promised a gain, this state lies 3.6 meV per Mn below parallel spins. Relaxing this order promised next to no gain, so its structure is the one to which the parallel start relaxed. The list leaves out the state without moments, which lies at +3163."]}}